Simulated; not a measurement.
{"formula": "Fe3SnC", "space_group": "Pm-3m", "property": "magnetocrystalline anisotropy and orbital moments", "method": {"name": "r²SCAN with spin–orbit coupling, in the projected form, by second variation, summed by tetrahedra, without the spins' canting", "program": "dft", "known_error": "On 20 ferromagnetic metals in our tests, given their measured structures and orders, it had the measured easy direction for 16 and the anisotropy constant within a factor of two for 10, but another order can reverse its sign. r²SCAN has no unique form for spins that can tilt. On 60 random magnets with small cells, in the DFT code but with smearing, older PAW data and coarser k-meshes, the spin–orbit part in its multicollinear form, which we trust less, differed from the projected form's by a median of 21%, and had the other sign for 6."}, "notes": ["In the calculated order, spins are opposed in half of the Fe–Fe pairs at 2.78 Å and in all at 3.93 Å. The real crystal's pattern can be another.", "The anisotropy is for 0 K, and includes the dipolar energy. We haven't tested the orbital moments against measurements.", "The remaining notes are on the crystal's structure and ground state.", "r²SCAN puts the magnetic metals Cr, Fe and Co too low in energy beside many of their compounds, so one that has been made can seem unstable, most of all where that element is among its competing phases. r²SCAN puts grey tin, the reference for Sn, about 0.1 eV per atom too far below white tin, the metal (against the real difference in Mehl et al., arXiv:2010.07168). So a metal's formation energy can be about 0.1 eV too high for each Sn atom, as our fit to measured intermetallics also finds, with a wide scatter. That changes its energy above the hull only where elemental Sn is a competing phase.", "r²SCAN can give a metal moments that are too large, or that the real one lacks, and can choose the wrong order."], "caution": "The crystal's structure or ground state is in some doubt; see the notes after the results.", "values": {"anisotropy_constant_MJ_per_m3": -0.12, "anisotropy_energy_meV_per_magnetic_atom": -0.016, "easy_plane_at_right_angles_to": "[111]", "direction_is_clear_of_the_k_point_error": true, "orbital_moments_μB": {"spins along [111]": {"Fe": 0.057, "Sn": -0.002}, "spins along [1 −1 0]": {"Fe": 0.055, "Sn": 0.0}}}, "structure": {"cell": {"a": 3.929}, "sites": [["Fe", "3c", 0, 0.5, 0.5], ["Sn", "1a", 0, 0, 0], ["C", "1b", 0.5, 0.5, 0.5]], "relaxed_in": "r²SCAN", "starting_structure": "a calculated one from the Materials Project"}, "ground_state": {"method": "r²SCAN", "program": "dft", "energy_above_hull_meV_per_atom": 171, "magnetic_order": "antiferromagnetic"}, "notes_on_the_results": {"notes": ["Spin–orbit coupling is added to the collinear state by second variation. In r²SCAN the spin moments within atomic spheres are Fe ±2.19 μB.", "The spins lie in the plane at right angles to [111]. Along [111] they cost 0.0157 meV per magnetic atom more, so K = −0.124 MJ/m³, to within about 0.014 from the k-points and how they are summed. The order has less symmetry than the crystal, and these directions are for one of its domains.", "In meV per magnetic atom, the energy along [1 −1 0] less that along [111] is made of +0.050 from spin–orbit coupling in second variation with smearing, +0.004 from removing the smearing and −0.069 from the dipolar fields between the atoms (without a sample's shape). Half the change in each element's spin–orbit energy is Fe +0.129, Sn −0.079, C +0.001. That splits what two elements cause together equally between them, and would add up to the first part if second order were exact.", "Orbital moments are means over a site's atoms, projected on orthogonalised (Löwdin) atomic orbitals, in second variation, and positive where parallel to the atom's spin.", "The dipolar part is summed over the spin density of the run without spin–orbit coupling. It leaves out each atom's field on itself, taking an atom to be all the points that lie nearest to it. With touching spheres as the atoms, it would be −0.066 meV per magnetic atom, in place of −0.069.", "In its projected form, r²SCAN sees the spin density only along the direction that is being tested, so a tilt of the spins away from that direction has no exchange field. Symmetry lets the spins cant when they lie along some of these directions. The projected form leaves out the energy of that canting, which can exceed the whole anisotropy, and reverse its sign.", "The finest k-mesh has 2,744 points. The directions' energies are summed on it by tetrahedra, which have no smearing but converge more slowly with the k-mesh. The density, the spin and orbital moments and the elements' shares have a Gaussian smearing of 0.1 eV. The PAW data and the cutoff, of 561 eV, are the defaults of the DFT code.", "The remaining notes are on the crystal's structure and ground state.", "In its magnetic order, a distortion strains the crystal by up to 2.8%, which is averaged out in the structure that is given."]}, "run_times": {"this_property": ["r²SCAN single point (10 atoms, 7×7×7 k-mesh, spin-polarised): 13 s on 4 vCPUs (Intel Xeon).", "NumPy and SciPy, dipolar sum over the spin density: 4 s on 4 vCPUs (Intel Xeon).", "r²SCAN single point with force-theorem magnetic anisotropy, continued from the converged state (10 atoms, 7×7×7 k-mesh, 14×14×14 k-mesh for the non-self-consistent bands, spin-polarised): 2.4 min on 4 vCPUs (Intel Xeon).", "Together these used 11 vCPU-minutes."]}}